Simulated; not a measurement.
{"material": "rutile TiO₂ with 1 Be for Ti and 1 O vacancy in 16 formula units, in the lowest arrangement found, stress-free", "wanted": "its energy against competing phases", "series": ["rutile TiO₂ with 1 M for Ti and 1 O vacancy in 16 formula units, in the lowest arrangement found, stress-free: M changes", "rutile TiO₂ with n times 1 Be for Ti and 1 O vacancy, in the lowest arrangement found, stress-free: the share changes", "rutile TiO₂ with 1 Be for Ti in 16 formula units, made neutral, in the lowest arrangement found, stress-free: what makes it neutral changes"], "method": "Plane-wave PAW DFT in VASP 6.6.1 (a patched build, r10), at 0 K and without spin, in a neutral periodic cell, Ti₁₅BeO₃₁. It has a cutoff of 600 eV, mostly the GW potentials, a correction for Pulay stress, and 8 k-points, moved a quarter of a step off Γ. The learned potential PET-MAD relaxed all 8 distinct arrangements of the added and missing atoms. It then searched for distortions from 178 shaken starts, and PBEsol relaxed its lowest minimum. The arrangements had two searches, of which the second and longer favoured symmetric ones, and replaced the first only if PBEsol put it 3 meV per formula unit lower. Each functional relaxed the atoms and the lattice itself, and went on downhill wherever a vibration at Γ was unstable, alone or with a strain, whose stiffness was taken from the learned potential. So only distortions with this cell's period were tried. Each other phase has its own search and relaxations, in a cell and on a k-mesh of its own. The α-PbO₂-type and brookite cells had no test of their vibrations in DFT. HSE06's energies are for the r²SCAN+rVV10 structures, as PBEsol's on a fine k-mesh plus the hybrid's change from it on a coarse one.", "definitions": "A formula unit is that of the undoped host, TiO₂, with its share of any added or missing atoms. Energies have no zero-point or thermal part, and no surfaces. A cell's framework is the bonds of the cations on Ti's sites, up to 1.3 times each one's mean length. The cell counts as its phase while it keeps most of the ideal framework's bonds, gains few others, and keeps roughly its shape, so it may be tilted, distorted, or rebuilt around a dopant. Coordinations are Hoppe's effective ones.", "known_errors": ["Against measurements, where the first method is judged by marks that were set beforehand.", "The enthalpy from undoped rutile to anatase, brookite and α-PbO₂-type TiO₂, in r²SCAN+rVV10, PBEsol, the LDA and HSE06: 3 changes are off by 169%, 287%, 240% and 305% of their mean size (mark 50%); the sign is right in 0, 0, 0 and 0 of 3 (mark 100%). That misses.", "Every method here puts undoped anatase, brookite and α-PbO₂-type TiO₂ below rutile, though all three are measured to lie above it.", "In four cases, finer k-meshes moved these energies by up to 1.5 meV per formula unit (6% of that difference), and HSE06's by up to 4 meV (1% of that one).", "A doped cell is one arrangement, and not an average over them. So the arrangement, and the cell's shape, can decide the sign of a change, and of a trend with the share.", "The learned potential slightly favours polar forms. Of the first 135 cells that were searched again from another seed, two ended lower, by 1 and 4 meV per formula unit. "], "doubts": ["Some of these results are doubtful; see the notes after them."], "the anatase phase's energy over the rutile one's, in meV per formula unit": {"r²SCAN+rVV10": 28.2, "PBEsol": -21.3, "LDA": 4.0, "HSE06": -51.9, "methods_agree_on_the_sign": "no"}, "the α-PbO₂-type phase's energy over the rutile one's, in meV per formula unit": {"r²SCAN+rVV10": 11.8, "PBEsol": 15.0, "LDA": 6.2, "HSE06": 31.7, "methods_agree_on_the_sign": "yes"}, "the brookite phase's energy over the rutile one's, in meV per formula unit": {"r²SCAN+rVV10": 2.9, "PBEsol": -18.3, "LDA": -12.1, "HSE06": -15.5, "methods_agree_on_the_sign": "no"}, "changes": {"from": "rutile TiO₂, stress-free", "the anatase phase's energy over the rutile one's, in meV per formula unit": {"r²SCAN+rVV10": 32.5, "PBEsol": 41.5, "LDA": 38.6, "HSE06": 39.4, "methods_agree_on_the_sign": "yes"}, "the α-PbO₂-type phase's energy over the rutile one's, in meV per formula unit": {"r²SCAN+rVV10": 38.4, "PBEsol": 37.4, "LDA": 34.7, "HSE06": 37.9, "methods_agree_on_the_sign": "yes"}, "the brookite phase's energy over the rutile one's, in meV per formula unit": {"r²SCAN+rVV10": 18.6, "PBEsol": 23.0, "LDA": 19.3, "HSE06": 25.3, "methods_agree_on_the_sign": "yes"}}, "each_phase_in_r²SCAN+rVV10": {"rutile": {"space_group": "P1", "a_b_c_A": [4.578, 4.64, 2.938], "volume_per_formula_unit_A3": 31.2, "mean_bond_A_and_coordination": {"Ti": [1.937, 5.6], "Be": [1.64, 3.7]}, "framework's_bonds": {"ideal": 93, "lost": 2, "new": 1}, "largest_shift_from_an_ideal_site_A": 1.5, "HSE06_gap_eV": 3.6}, "anatase": {"space_group": "P1", "a_b_c_A": [3.77, 3.777, 9.578], "volume_per_formula_unit_A3": 34.1, "mean_bond_A_and_coordination": {"Ti": [1.932, 5.7], "Be": [1.563, 3.0]}, "framework's_bonds": {"ideal": 93, "lost": 3, "new": 0}, "largest_shift_from_an_ideal_site_A": 0.78, "HSE06_gap_eV": 3.85}, "α-PbO₂-type": {"space_group": "P1", "a_b_c_A": [4.546, 5.482, 4.911], "volume_per_formula_unit_A3": 30.59, "mean_bond_A_and_coordination": {"Ti": [1.93, 5.3], "Be": [1.639, 3.8]}, "framework's_bonds": {"ideal": 93, "lost": 2, "new": 1}, "largest_shift_from_an_ideal_site_A": 1.26, "HSE06_gap_eV": 4.23}, "brookite": {"space_group": "P1", "a_b_c_A": [9.166, 5.463, 5.103], "volume_per_formula_unit_A3": 31.94, "mean_bond_A_and_coordination": {"Ti": [1.927, 5.4], "Be": [1.655, 3.6]}, "framework's_bonds": {"ideal": 93, "lost": 2, "new": 1}, "largest_shift_from_an_ideal_site_A": 1.27, "HSE06_gap_eV": 3.98}}, "notes_on_the_results": {"doubts": ["The rutile cell is partly rebuilt, since its framework has 1 bond that the ideal phase lacks.", "The α-PbO₂-type cell is partly rebuilt, since its framework has 1 bond that the ideal phase lacks.", "The brookite cell is partly rebuilt, since its framework has 1 bond that the ideal phase lacks."]}, "run_times": ["a search with the learned potential PET-MAD, 4 runs (47 atoms): 347 to 455 s each on 16 vCPUs (AMD EPYC).", "a search with the learned potential PET-MAD, 4 runs (47 atoms): 319 to 511 s each on 32 vCPUs (AMD EPYC, Intel Xeon).", "PBEsol relaxation in VASP, 18 runs (47 atoms): 149 to 675 s each on 32 vCPUs (AMD EPYC, Intel Xeon).", "PBEsol forces on displaced atoms in VASP, 34 runs (47 atoms): 1,216 to 2,824 s each on 32 vCPUs (AMD EPYC, Intel Xeon).", "r²SCAN+rVV10 relaxation in VASP, 5 runs (47 atoms): 477 to 1,885 s each on 32 vCPUs (AMD EPYC).", "PBEsol permittivity and Born charges by perturbation theory in VASP, 3 runs (47 atoms): 1,728 to 2,245 s each on 32 vCPUs (AMD EPYC, Intel Xeon).", "r²SCAN+rVV10 forces on displaced atoms in VASP, 19 runs (47 atoms): 707 to 3,078 s each on 32 vCPUs (AMD EPYC, Intel Xeon).", "r²SCAN+rVV10 relaxation under constant forces in VASP, 4 runs (47 atoms): 1,367 to 2,366 s each on 32 vCPUs (AMD EPYC, Intel Xeon).", "r²SCAN+rVV10 levels on a fine mesh in VASP (47 atoms): 1,413 s on 32 vCPUs (AMD EPYC).", "PBEsol relaxation under constant forces in VASP, 2 runs (47 atoms): 1,051 to 1,075 s each on 32 vCPUs (AMD EPYC, Intel Xeon).", "PBEsol levels on a fine mesh in VASP, 5 runs (47 atoms): 789 to 1,230 s each on 32 vCPUs (AMD EPYC, Intel Xeon).", "LDA relaxation in VASP, 4 runs (47 atoms): 202 to 540 s each on 32 vCPUs (AMD EPYC, Intel Xeon).", "LDA forces on displaced atoms in VASP, 17 runs (47 atoms): 132 to 2,107 s each on 32 vCPUs (AMD EPYC, Intel Xeon).", "LDA permittivity and Born charges by perturbation theory in VASP (47 atoms): 2,148 s on 32 vCPUs (AMD EPYC).", "LDA relaxation under constant forces in VASP, 2 runs (47 atoms): 736 to 910 s each on 32 vCPUs (AMD EPYC).", "LDA levels on a fine mesh in VASP (47 atoms): 921 s on 32 vCPUs (AMD EPYC).", "HSE06 single point in VASP, 4 runs (47 atoms): 1,078 to 1,622 s each on 32 vCPUs (AMD EPYC, Intel Xeon).", "dielectric-dependent hybrid single point in VASP (47 atoms): 2,003 s on 32 vCPUs (AMD EPYC)."]}